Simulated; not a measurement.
{"formula": "Mg4Sb2O9", "space_group": "P-3c1", "property": "point defect", "of": {"defect": "F on O's site", "site": ["O", "12g", 0.0288, 0.3525, 0.9144]}, "method": {"name": "HSE06 supercell at one k-point, with the atoms held where r²SCAN left them after a search in PBEsol, and corrected for its size", "program": "VASP 6.6.1, with our DFT code for the band gap and the permittivities, and pydefect 0.10.1 for the correction"}, "notes": ["Charges from +1 to −1 were calculated, in a supercell of 120 atoms whose images lie 10.3 Å apart. There, at one mean-value k-point, away from Γ, VASP relaxed twelve defect structures with PBEsol, and then, with r²SCAN, the best at each charge that the defect held. A relaxation stops, often at its first step in the second functional, once it is predicted to gain under 4 meV more in the first or 8 meV in the second, and that gain is counted. One that runs out of steps may have up to 50 meV left. The size correction (after Kumagai and Oba) uses a static permittivity of 8.3 to 11.1 by axis. Of two sites it is on the one that is lowest at a charge of +1, by 0.08 eV in PBEsol. Its other charges were started only there, and on another site its levels may differ.", "VASP then ran HSE06 on three of the defect's structures and on the perfect cell, with the atoms held. Those are the states that were stable in r²SCAN or might become so, and the hybrid hasn't tested any other charge. The valence-band top is the perfect cell's highest level, moved by r²SCAN's step from its k-point to the true top, and the gap of 4.8 eV is HSE06's by our DFT code. These values leave out spin–orbit coupling, which hardly changes the ground state's gap.", "Only the nearest neighbours are listed, so longer bonds may be left out.", "The remaining notes are on the crystal's structure and ground state.", "The gap in r²SCAN is typically 20 to 30% too narrow, by our tests."], "caution": "Some of these results are doubtful; see the notes after them.", "values": {"host_band_gap_eV": 4.82, "stable_charges": [1, -1], "further_charges_may_be_stable": true, "transition_levels": [{"charges": "+1/-1", "above_valence_band_eV": 3.83, "below_conduction_band_eV": 0.99}]}, "structure": {"cell": {"a": 5.169, "c": 13.962}, "sites": [["Mg", "4d", "1/3", "2/3", 0.0175], ["Mg", "4d", "1/3", "2/3", 0.3131], ["Sb", "4c", 0, 0, 0.1441], ["O", "6f", 0.2864, 0, 0.25], ["O", "12g", 0.0288, 0.3525, 0.9144]], "relaxed_in": "r²SCAN", "starting_structure": "a calculated one from the Alexandria database"}, "ground_state": {"method": "r²SCAN", "program": "our DFT code", "energy_above_hull_meV_per_atom": 0, "magnetic_order": "none"}, "notes_on_the_results": {"notes": ["As the Fermi level rises through the gap, the defect's charge goes from +1 to −1. (+1/−1) lies 3.83 eV above the valence-band top and 0.99 eV below the conduction-band bottom. It takes more than one electron at once, but there the charge 0 lies 0.06 eV higher, so near that a negative U isn't shown.", "Counting from the valence-band top, the study from r²SCAN's energies, in the same gap, has (+1/0) at 3.84 eV; (0/−1) at 3.86 eV.", "At a charge of +1, it has 1 Sb at 2.09 Å and 3 Mg at 2.14 to 2.30 Å, where O had 1 Sb at 1.93 Å and 3 Mg at 2.06 to 2.15 Å. At a charge of −1, it has 3 Mg at 1.93 to 2.09 Å, where O had 1 Sb at 1.93 Å and 3 Mg at 2.06 to 2.15 Å (of which 1 Sb is now 2.56 Å away), and lies 0.6 Å off the site.", "HSE06 often makes so wide a gap too narrow, by a few tenths of an eV or, in the widest, by over 2 eV, so levels may lie further from one edge or both than is given, and one just inside the true gap may be missed."], "on_the_method": {"known_error": "Twenty donors' levels were 0.13 eV from measured ones on average, but the eight deeper than 0.1 eV were 0.3 off and the worst 1.2."}}, "run_times": {"this_property": ["Our DFT code, HSE06 single point (30 atoms, 36 k-points): 46 s on 16 vCPUs (AMD EPYC).", "Our DFT code, r²SCAN single point with band energies (30 atoms, 72 k-points, bands at 4 k-points): 16 s on 4 vCPUs (AMD EPYC).", "Our DFT code, r²SCAN DFPT Γ-point phonons, permittivity and Born charges with their ground state (30 atoms, 36 k-points, further k-points of its own for the field's response): 64 s on 16 vCPUs (AMD EPYC).", "pydefect, finite-size charge corrections, 13 runs: 2 to 4 s each on 4 vCPUs, summing to 34 s.", "Its runs, timed or not, include those on the perfect crystal, and the semilocal search for the defect's structures."]}}